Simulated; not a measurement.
{"formula": "CaNbF6", "space_group": "C2/m", "property": "surface energy and band edges", "of": {"face": "(1 0 0)", "termination": "F, with CaNbF4 at 1.97 Å beneath it as cut"}, "method": {"name": "r²SCAN on a slab, with HSE06 for the band edges that are marked so", "program": "dft", "known_error": "Magnets with a gap are untested, and on ten faces of other crystals ionisation energies were on average 0.8 eV too low in r²SCAN and 0.4 eV off in HSE06, and up to 1.7 and 1.1 too low."}, "notes": ["The slab was started in the crystal's magnetic order, and no other was tried at the face.", "The band edges are the crystal's own, and leave out the face's states in the gap.", "The moments are sizes, for each element's outermost atoms, however deep those lie. Each is within a sphere whose radius is about 0.4 of its atom's shortest bond, so a change in that bond at the face changes the value by that alone.", "The cut breaks 5.6 Ca–F (2.25 Å) bonds per nm², for the two new faces together.", "The slab's atoms weren't shaken in DFT, so any distortion that orders the orbitals at the face may have been missed. In our tests with a U on six faces whose ions have a choice of orbitals, shaking lowered two surface energies, by 12 and 23%.", "The slab is bare and stoichiometric. A learned potential (PET-OMat) chose its cut and starting positions, from which r²SCAN relaxed it, with its middle held. A reconstruction may have been missed.", "The remaining notes are on the crystal's structure and ground state.", "r²SCAN can choose the wrong magnetic order, or give one to a crystal that really has none."], "caution": "Some of these results are doubtful; see the notes after them.", "structure": {"cell": {"a": 10.017, "b": 6.092, "c": 5.872, "beta": 122.55}, "sites": [["Ca", "2a", 0, 0, 0], ["Nb", "2d", 0, 0.5, 0.5], ["F", "4i", 0.2665, 0, 0.2531], ["F", "8j", 0.0006, 0.2624, 0.7312]], "relaxed_in": "r²SCAN", "starting_structure": "a calculated one, made by putting other elements into a structure from the Materials Project or the Crystallography Open Database and relaxing it with the learned potential PET-OMat", "slab": {"atoms": 160, "thickness_A": 21.1, "surface_cell": {"a": 6.09, "b": 23.49, "gamma": 90.0}}}, "values": {"surface_energy_J_per_m2": 0.26, "ionisation_energy_eV": 4.6, "electron_affinity_eV": 3.91, "ionisation_energy_hse06_eV": 5.69, "electron_affinity_hse06_eV": 3.45, "gap_at_face_eV": 0.33, "filled_surface_states_above_valence_top_eV": 0.36, "tensile_surface_stress_averaged_over_directions_N_per_m": 0.2, "outer_atoms_move_out_from_slab_middle_A": {"F": -0.02}, "moment_within_spheres_of_topmost_atoms_μB": {"Nb": 0.44}, "their_moment_within_spheres_in_the_crystal_μB": {"Nb": 0.49}}, "ground_state": {"method": "r²SCAN", "program": "dft", "energy_above_hull_meV_per_atom": 28, "magnetic_order": "ferromagnetic", "kind_of_order_is_decided_in_this_method": false}, "notes_on_the_results": {"notes": ["The surface stress isn't converged with thickness: a thinner slab gives 0.5 N/m.", "The remaining notes are on the crystal's structure and ground state.", "The crystal's structure is within 0.1 Å of space group R-3m.", "The crystal's relaxation began in space group Fm-3m with 8 atoms in the primitive cell, and didn't keep that symmetry.", "The magnetic order is undecided, since the lowest states are too close to rank with confidence.", "The gap depends on the order: in r²SCAN and on the same k-points, another state, with opposed spins and no net moment, has a gap that is 0.07 eV wider.", "Without a U, the gap in r²SCAN of a compound with moments on an open d shell can be several times too narrow."]}, "run_times": {"this_property": ["The learned potential PET-OMat, first guess at the structure, which DFT may not use (32 atoms): 13 s on 4 vCPUs (Intel Xeon).", "The learned potential PET-OMat, screening and relaxations of candidate slabs, 5 runs: from 9 s (at most 96 atoms) to 7.5 min (at most 96 atoms, 7 faces) on 16 vCPUs, summing to 20 min.", "r²SCAN relaxation in a fixed cell, 6 runs (spin-polarised, cell with vacuum): from 1.9 min (96 atoms, 4 k-points, 7 steps) to 19 min (128 atoms, 8 k-points, 8 steps) on 16 vCPUs, summing to 48 min.", "r²SCAN relaxation in a fixed cell (192 atoms, 8 k-points, spin-polarised, cell with vacuum, 8 steps): 11 min on 32 vCPUs (AMD EPYC).", "r²SCAN single point, 11 runs (spin-polarised): from 32 s (32 atoms, 72 k-points) to 12 min (192 atoms, 18 k-points, cell with vacuum) on 16 vCPUs, summing to 38 min.", "r²SCAN single point with band energies, 2 runs (160 atoms, spin-polarised, cell with vacuum): 7.3 min (10 k-points, bands at 10 k-points) and 8.7 min (9 k-points, bands at 14 k-points) on 16 vCPUs (AMD EPYC).", "r²SCAN single point with band energies, 2 runs (8 atoms, bands at 1 k-point, spin-polarised): 10 s (48 k-points) and 18 s (5×5×5 k-mesh) on 4 vCPUs (Intel Xeon).", "r²SCAN single point with band energies (192 atoms, 18 k-points, bands at 10 k-points, spin-polarised, cell with vacuum): 14 min on 32 vCPUs (Intel Xeon).", "HSE06 single point with band energies (8 atoms, 48 k-points, bands at 5 k-points, spin-polarised): 34 s on 16 vCPUs (Intel Xeon).", "HSE06 single point, 2 runs (96 atoms, spin-polarised, cell with vacuum): 11 min (3 k-points) and 17 min (4 k-points) on 16 vCPUs (AMD EPYC).", "Together these used 53 vCPU-hours.", "These runs were for 3 cuts of its faces together."]}}